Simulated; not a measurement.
{"formula": "TaNbGaC", "space_group": "P6_3mc", "property": "plasma frequency and Fermi velocity", "method": {"name": "r²SCAN", "program": "The DFT code and BoltzTraP2 26.3.1", "known_error": "In our tests on 28 metals, its plasma frequencies missed the measured ones by 13% in the median and were mostly too high, most of all in the magnets Fe and FeSn, at 1.7 and 2.6 times the measured."}, "notes": ["BoltzTraP2 interpolated the bands from 340 irreducible k-points. The sums over the Fermi surface are at 300 K, without spin–orbit coupling. The plasma frequency is Drude's, unscreened. All electrons are taken to have one mean free path λ, which isn't calculated. Correlations that make electrons heavier are left out."], "values": {"plasma_frequency_eV": 4.71, "rms_fermi_velocity_1e5_m_per_s": 5.54, "resistivity_times_mean_free_path_1e-16_ohm_m2": 13.5, "lowest_plasma_frequency_eV": 2.76, "highest_plasma_frequency_eV": 5.43, "resistivity_times_mean_free_path_along_best_axis_1e-16_ohm_m2": 10.5, "resistivity_times_mean_free_path_along_worst_axis_1e-16_ohm_m2": 31.7}, "structure": {"cell": {"a": 3.121, "c": 13.568}, "sites": [["Ta", "2b", "1/3", "2/3", 0], ["Nb", "2b", "1/3", "2/3", 0.3191], ["Ga", "2b", "1/3", "2/3", 0.6594], ["C", "2a", 0, 0, 0.4109]], "relaxed_in": "r²SCAN", "starting_structure": "a calculated one from the Open Quantum Materials Database"}, "ground_state": {"method": "r²SCAN", "program": "dft", "energy_above_hull_meV_per_atom": 9, "magnetic_order": "none"}, "notes_on_the_results": {"notes": ["The plasma frequency is 5.43 eV in the ab plane and 2.76 along c, with a root mean square of 4.71.", "The resistivity times λ is 10.5 × 10⁻¹⁶ Ω m² in the ab plane and 31.7 along c, with a harmonic mean of 13.5."]}, "run_times": {"this_property": ["r²SCAN single point with band energies, 2 runs (8 atoms, 507 k-points): 12 s (bands at 81 k-points) and 17 s (bands at 144 k-points) on 4 vCPUs (AMD EPYC).", "r²SCAN single point with band energies, 3 runs (8 atoms, 507 k-points): from 6 s (bands at 340 k-points) to 16 s (bands at 320 k-points) on 16 vCPUs, summing to 29 s.", "BoltzTraP2, band interpolation and Boltzmann transport, 3 runs (8 atoms, 5 bands): from 10 s (144 irreducible k-points) to 11 s (81 irreducible k-points) on 4 vCPUs (AMD EPYC), summing to 31 s.", "Together these used 12 vCPU-minutes."]}}